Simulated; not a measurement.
{"formula": "Cu2HgSnSe4", "space_group": "I-42m", "property": "plasma frequency and Fermi velocity", "method": {"name": "r²SCAN", "program": "The DFT code and BoltzTraP2 26.3.1", "known_error": "In our tests on 28 metals, its plasma frequencies missed the measured ones by 13% in the median and were mostly too high, most of all in the magnets Fe and FeSn, at 1.7 and 2.6 times the measured."}, "notes": ["The remaining notes are on the crystal's structure and ground state.", "r²SCAN puts Cu's and Ag's filled d levels too high, so such a compound's gap is typically 0.6 to 1.1 eV too narrow, and can close."], "caution": "Some of these results are doubtful; see the notes after them.", "structure": {"cell": {"a": 5.865, "c": 11.481}, "sites": [["Cu", "4d", 0, 0.5, 0.25], ["Hg", "2a", 0, 0, 0], ["Sn", "2b", 0, 0, 0.5], ["Se", "8i", 0.2426, 0.2426, 0.3582]], "relaxed_in": "r²SCAN", "starting_structure": "a measured one from the Crystallography Open Database"}, "values": {"plasma_frequency_eV": null, "rms_fermi_velocity_1e5_m_per_s": null, "resistivity_times_mean_free_path_1e-16_ohm_m2": null}, "ground_state": {"method": "r²SCAN", "program": "dft", "energy_above_hull_meV_per_atom": 0, "magnetic_order": "none"}, "notes_on_the_results": {"notes": ["BoltzTraP2 interpolated the bands from 278 irreducible k-points. The sums over the Fermi surface are at 300 K, without spin–orbit coupling. The plasma frequency is Drude's, unscreened. All electrons are taken to have one mean free path λ, which isn't calculated. Correlations that make electrons heavier are left out. The figures below failed a check, so they are only a guide, and aren't given as values.", "The plasma frequency is 0.21 eV in the ab plane and 0.23 along c, with a root mean square of 0.22. The root-mean-square velocity is 2.87 × 10⁵ m/s.", "The resistivity times λ is 4000 × 10⁻¹⁶ Ω m² in the ab plane and 3700 along c, with a harmonic mean of 3900. A product of over 999 isn't given as a value, since it is only rough, and the k-mesh's noise can make it far too low.", "With under 0.02 states per eV and atom at the Fermi level the sums are unsure, since the k-meshes may miss or misjudge such small pockets of carriers. The valence and conduction bands overlap by next to nothing, if at all, so the number of carriers depends strongly on the temperature."]}, "run_times": {"this_property": ["r²SCAN single point with band energies, 2 runs (8 atoms, 245 k-points): 39 s (bands at 105 k-points) and 43 s (bands at 46 k-points) on 4 vCPUs.", "r²SCAN single point with band energies, 3 runs (8 atoms, 245 k-points): from 17 s (bands at 278 k-points) to 41 s (bands at 320 k-points) on 16 vCPUs, summing to 94 s.", "BoltzTraP2, band interpolation and Boltzmann transport, 3 runs (8 atoms, 4 bands): from 2 s (46 irreducible k-points) to 3 s (278 irreducible k-points) on 4 vCPUs (AMD EPYC), summing to 7 s.", "Together these used 31 vCPU-minutes."]}}